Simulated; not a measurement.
{"fragment": "NiF2", "formula": "NiF2", "face": "NiSi(010)", "about": "Part of a network of reactions for the thermal atomic layer deposition of NiSi on itself. The slab was cut from the crystal at rev-vdW-DF2's lattice (a = 5.156, b = 3.364, c = 5.600 Å), and is 6.7 Å thick, with its lowest 40% of atoms held and Ni and Si outermost. In rev-vdW-DF2 its surface energy is 16% above that of the lowest face that was tried, (111), at chemical potentials midway between those of the film's equilibria with its two neighbouring solids. In rev-vdW-DF2's tests of this slab with Cl, CO and an adatom, a finer k-mesh than the energies' moved an energy of adsorption by up to 0.01 eV (0.9%), a wider cell (where the site was the same) by 0.05 eV (3.9%), and more held layers by 0.03 eV (2.3%), where the percentages are of those energies' mean size. Large adsorbates in the wide cell also shift the top atoms sideways, by up to 0.5 Å, which those tests don't cover. ", "method": "Plane-wave PAW DFT. rev-vdW-DF2 made the structures and vibrations, from starts that learned potentials proposed, and r²SCAN+rVV10, optB88-vdW and RPBE are single points on those structures. optB88-vdW is close kin to rev-vdW-DF2, so their agreement shows little, and RPBE has no dispersion, so it binds large fragments too weakly. A star marks what is adsorbed. Each fragment is alone in its cell on a clean face, where a film that grows is crowded and rough. Energies are electronic, with no zero-point energy unless they say so. The slab is Ni40Si40, with its lowest 32 atoms held, in a cell of 1.16 nm² by 22.5 Å, with a dipole correction. Its k-mesh is 2×2 shifted for structures and 3×3 shifted for energies, which are extrapolated from a Gaussian smearing of 0.2 eV. Each energy had a search for lower electronic states. rev-vdW-DF2's also tested for a magnet, and the other methods have spin only where it found one. Free molecules and solids were relaxed in rev-vdW-DF2 too, in cells and meshes of their own, and each method has one cutoff for them and the slab. Atoms count as bonded within 1.22 times the sum of their covalent radii plus 0.1 Å, and hollows of different stacking aren't told apart. Wavenumbers are with the slab held still, so by the reduced mass the stretch of a bond to one of its atoms is too low, by up to about half where that atom is much the lighter.", "search": "The learned potential PET-MAD relaxed 112 starts, which were made by docking it at random sites. It then tried 64 changes to the lowest. Another learned potential relaxed 144 more starts. DFT relaxed 5 of the proposed structures.", "known_errors": ["Against 9 binding energies of H, O and small molecules on Ru, Rh and Ir, derived from measurements, the mean absolute error was 0.33 eV (29% of the mean size) in rev-vdW-DF2, 0.49 (43%) in r²SCAN+rVV10, 0.33 (29%) in optB88-vdW and 0.29 (25%) in RPBE. In rev-vdW-DF2, all of them were too strong. RPBE's error is mostly that of NH₃ and two alkanes, which it binds too weakly or not at all. In rev-vdW-DF2, 7 differences between them of over 0.2 eV (0.61 on average) were 25% off, and 100% had the right sign. So rev-vdW-DF2 missed our pass mark (0.2 eV and 25%, with differences under 50% off and 85% right in sign). Trends between faces are barely tested. No measured case had a halogen, a precursor or a large ligand, or was on Mo or a compound.", "In all 26 whole reactions that were checked against tabulated enthalpies (of metal halides, carbonyls and RuO₄), all four methods put the way from the gaseous precursor to the film too far uphill, by a mean 1.6 to 1.9 eV a molecule (47% to 57% of the mean size). Their spread doesn't show this error, and how it's shared among the steps is unknown.", "A random 75 early fragments were searched again, about three times as hard and from another seed. In rev-vdW-DF2 that found a state over 0.1 eV lower (3% of a mean formation energy) in 6 of them, by at most 0.8 eV. The larger ones among them had had about 50 to 65 starts on PET-MAD, where later ones have 112."], "first_starts_that_became_something_else_on_PET-MAD": {"NiF* + F*": 38, "Ni* + 2 F*": 34}, "adsorption_energy_eV": {"reaction": "NiF2(g) → NiF2*", "unpaired_electrons_in_the_gas": 2, "rev-vdW-DF2": -3.29, "r²SCAN+rVV10": -3.17, "optB88-vdW": -3.29, "RPBE": -2.33, "range": "0.96 eV, 32% of their mean size (0.12 eV without RPBE)", "signs": "agree"}, "formation_energy_eV": {"reaction": "Ni(solid) + 2 HF(g) → NiF2* + H2(g)", "rev-vdW-DF2": -0.73, "r²SCAN+rVV10": -0.96, "optB88-vdW": -0.92, "RPBE": -0.28, "range": "0.68 eV, 94% of their mean size (0.23 eV without RPBE)", "signs": "agree"}, "desorption": {"about": "Whole, by detailed balance with an ideal gas, assuming that every collision sticks with no barrier, on 15 sites a nm². It may react sooner. The adsorbate's atoms vibrate harmonically on a rigid slab, with imaginary modes and those under 50 cm⁻¹ raised to that, which understates the entropy of what is loosely bound.", "°C": [200, 300, 400], "rev-vdW-DF2_zero_point_change_on_adsorbing_eV": 0.03, "free_energy_of_adsorption_at_10_Pa_eV": {"rev-vdW-DF2": [-2.01, -1.75, -1.5], "r²SCAN+rVV10": [-1.89, -1.64, -1.38], "optB88-vdW": [-2.01, -1.76, -1.5], "RPBE": [-1.05, -0.8, -0.54]}, "log10_rate_constant_per_s": {"rev-vdW-DF2": [-17.5, -11.5, -7.4], "r²SCAN+rVV10": [-16.2, -10.5, -6.5], "optB88-vdW": [-17.5, -11.6, -7.4], "RPBE": [-7.3, -3.1, -0.2], "range": [10.2, 8.5, 7.2], "range_without_RPBE": [1.3, 1.1, 0.9]}}, "in_rev-vdW-DF2": {"bonded": "Ni to 2 Ni and 1 Si; F to 1 Ni; F to 1 Si", "bonds_to_the_slab_Å": {"Ni1–Si(s)": [2.28], "Ni1–Ni(s)": [2.51, 2.64], "F2–Ni(s)": [2.16], "F3–Si(s)": [1.73]}, "own_bonds_Å": {"Ni1–F2": 1.81, "Ni1–F3": 1.96}, "bader_charge_e": -1.05, "bader_charges_e": {"Ni1": 0.45, "F2": -0.65, "F3": -0.85}, "work_function_eV": {"clean": 5.01, "with_it": 5.21}, "d_band_centre_of_the_bonded_atoms_when_clean_eV": -1.77, "largest_move_of_a_slab_atom_Å": 0.14, "wavenumbers_cm-1": "80 108 127 161 177 195 307 444 529", "poses_and_their_eV_above_it_on_the_structures_mesh": [["Ni to 2 Ni and 1 Si; F to 1 Ni; F to 1 Si", 0.0], ["Ni to 2 Si; F to 1 Ni (×2)", 0.08], ["Ni to 1 Ni and 1 Si; F to 1 Si", 0.15]], "structure_Å": "Ni1 0.00 0.00 1.57; F2 1.59 0.63 2.16; F3 -1.72 -0.94 1.51; Si(s) -0.41 1.65 0.05; Ni(s) 1.09 -1.77 -0.06; Ni(s) 1.81 0.79 0.02; Si(s) -2.51 -0.89 -0.03"}, "doubts": ["Some of these results are doubtful; see the notes after them."], "notes_on_the_results": {"doubts": ["In DFT 1 of its 5 starts didn't stay whole, and the lowest of those became NiF* + F*, so this minimum may be a high and short-lived one, whose energy is no guide to how strongly the face binds it."]}, "run_times": ["a search for a fragment's poses with the learned potential PET-MAD (83 atoms): 694 s on 16 vCPUs (AMD EPYC).", "relaxations with a learned potential, and not DFT (83 atoms): 29 s on one shared H100.", "rev-vdW-DF2 relaxation of a slab, 6 runs (80 to 83 atoms): 40 to 428 s each on 16 vCPUs (AMD EPYC, Intel Xeon).", "rev-vdW-DF2 single point on a slab, with a search for lower electronic states, 4 runs (80 to 83 atoms): 25 to 316 s each on 16 vCPUs (AMD EPYC, Intel Xeon).", "r²SCAN+rVV10 single point on a slab, with a search for lower electronic states, 2 runs (80 to 83 atoms): 158 to 243 s each on 16 vCPUs (AMD EPYC, Intel Xeon).", "optB88-vdW single point on a slab, with a search for lower electronic states, 2 runs (80 to 83 atoms): 48 to 60 s each on 16 vCPUs (Intel Xeon).", "RPBE single point on a slab, with a search for lower electronic states, 2 runs (80 to 83 atoms): 28 to 53 s each on 16 vCPUs (AMD EPYC, Intel Xeon).", "rev-vdW-DF2 force constants of an adsorbate by finite differences in the DFT code (83 atoms): 433 s on 16 vCPUs (Intel Xeon)."]}